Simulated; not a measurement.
{"fragment": "B2", "formula": "B2", "face": "Ir(111)", "about": "Part of a survey of atoms and small clusters of C, B, Si and P, some with N or O, which a precursor or co-reactant might leave in the thermal atomic layer deposition of Ir on itself. The slab was cut from the crystal at rev-vdW-DF2's lattice (a = 3.859 Å), and is 11.1 Å thick, with its lowest 67% of atoms held. In rev-vdW-DF2's tests of this slab with Cl, CO and an adatom, a finer k-mesh than the energies' moved an energy of adsorption by up to 0.02 eV (1.0%), a wider cell (where the site was the same) by 0.05 eV (2.3%), and more held layers by 0.06 eV (2.9%), where the percentages are of those energies' mean size.", "method": "Plane-wave PAW DFT. rev-vdW-DF2 made the structures and vibrations, from starts that learned potentials proposed, and r²SCAN+rVV10, optB88-vdW and RPBE are single points on those structures. optB88-vdW is close kin to rev-vdW-DF2, so their agreement shows little, and RPBE has no dispersion, so it binds large fragments too weakly. A star marks what is adsorbed. Each fragment is alone in its cell on a clean face, where a film that grows is crowded and rough. Energies are electronic, with no zero-point energy unless they say so. The slab is Ir96, with its lowest 64 atoms held, in a cell of 1.03 nm² by 25 Å, with a dipole correction. Its k-mesh is 2×2 shifted for structures and 3×3 shifted for energies, which are extrapolated from a Gaussian smearing of 0.2 eV. Each energy had a search for lower electronic states. rev-vdW-DF2's also tested for a magnet, and the other methods have spin only where it found one. Free molecules and solids were relaxed in rev-vdW-DF2 too, in cells and meshes of their own, and each method has one cutoff for them and the slab. Atoms count as bonded within 1.22 times the sum of their covalent radii plus 0.1 Å, and hollows of different stacking aren't told apart. Wavenumbers are with the slab held still, so by the reduced mass the stretch of a bond to one of its atoms is too low, by up to about half where that atom is much the lighter.", "search": "The learned potential PET-MAD relaxed 40 starts, which were made by docking it at random sites. It then tried 16 changes to the lowest. Another learned potential relaxed 48 more starts. DFT relaxed 1 of the proposed structures.", "known_errors": ["Against 9 binding energies of H, O and small molecules on Ru, Rh and Ir, derived from measurements, the mean absolute error was 0.33 eV (29% of the mean size) in rev-vdW-DF2, 0.49 (43%) in r²SCAN+rVV10, 0.33 (29%) in optB88-vdW and 0.29 (25%) in RPBE. In rev-vdW-DF2, all of them were too strong. RPBE's error is mostly that of NH₃ and two alkanes, which it binds too weakly or not at all. In rev-vdW-DF2, 7 differences between them of over 0.2 eV (0.61 on average) were 25% off, and 100% had the right sign. So rev-vdW-DF2 missed our pass mark (0.2 eV and 25%, with differences under 50% off and 85% right in sign). Trends between faces are barely tested. No measured case had a halogen, a precursor or a large ligand, or was on Mo or a compound.", "No measured case had B, Si, P, a bare cluster or a C–C scission, and the error in an energy of formation grows with each atom.", "A random 75 early fragments were searched again, about three times as hard and from another seed. In rev-vdW-DF2 that found a state over 0.1 eV lower (3% of a mean formation energy) in 6 of them, by at most 0.8 eV. The larger ones among them had had about 50 to 65 starts on PET-MAD, where later ones have 112."], "formation_energy_eV": {"reaction": "2 BH3(g) → B2* + 3 H2(g)", "rev-vdW-DF2": -2.8, "r²SCAN+rVV10": -3.07, "optB88-vdW": -2.46, "RPBE": -2.26, "range": "0.81 eV, 31% of their mean size (0.61 eV without RPBE)", "signs": "agree"}, "formation_energy_per_atom_eV": {"rev-vdW-DF2": -1.4, "r²SCAN+rVV10": -1.54, "optB88-vdW": -1.23, "RPBE": -1.13}, "in_rev-vdW-DF2": {"bonded": "B to 3 Ir (×2)", "bonds_to_the_slab_Å": {"B1–Ir(s)": [2.02, 2.11, 2.12], "B2–Ir(s)": [2.0, 2.13, 2.15]}, "own_bonds_Å": {"B1–B2": 1.68}, "bader_charge_e": 0.39, "bader_charges_e": {"B1": 0.2, "B2": 0.19}, "work_function_eV": {"clean": 5.75, "with_it": 5.67}, "d_band_centre_of_the_bonded_atoms_when_clean_eV": -2.13, "largest_move_of_a_slab_atom_Å": 0.15, "wavenumbers_cm-1": "354 400 414 520 618 879", "structure_Å": "B1 0.00 0.00 1.33; B2 1.44 0.87 1.39; Ir(s) -1.39 -0.78 0.10; Ir(s) 1.48 -0.84 0.08; Ir(s) -0.02 1.72 0.09; Ir(s) 2.79 1.63 0.13"}, "run_times": ["a search for a fragment's poses with the learned potential PET-MAD (98 atoms): 115 s on 16 vCPUs (AMD EPYC).", "relaxations with a learned potential, and not DFT (98 atoms): 6 s on one shared H100.", "rev-vdW-DF2 relaxation of a slab, 2 runs (96 to 98 atoms): 58 to 169 s each on 16 vCPUs (AMD EPYC, Intel Xeon).", "rev-vdW-DF2 single point on a slab, with a search for lower electronic states, 3 runs (96 to 98 atoms): 31 to 547 s each on 16 vCPUs (AMD EPYC).", "r²SCAN+rVV10 single point on a slab, with a search for lower electronic states, 2 runs (96 to 98 atoms): 200 to 415 s each on 16 vCPUs (AMD EPYC, Intel Xeon).", "optB88-vdW single point on a slab, with a search for lower electronic states, 2 runs (96 to 98 atoms): 49 to 73 s each on 16 vCPUs (AMD EPYC).", "RPBE single point on a slab, with a search for lower electronic states, 2 runs (96 to 98 atoms): 59 to 208 s each on 16 vCPUs (AMD EPYC, Intel Xeon).", "rev-vdW-DF2 force constants of an adsorbate by finite differences in the DFT code (98 atoms): 813 s on 16 vCPUs (Intel Xeon)."]}